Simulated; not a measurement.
{"formula": "K2PbCr2O8", "space_group": "R-3m", "property": "surface energy and band edges", "of": {"face": "(1 0 -1 1)", "termination": "half a plane of Pb, with K at 0.95 Å beneath it as cut"}, "method": {"name": "r²SCAN on a slab", "program": "dft"}, "notes": ["The cut leaves half of one plane on each side, and a face that ends in a whole plane can have very different values.", "The cut breaks 14.7 K–O (2.80 to 2.98 Å) and 7.4 Pb–O (2.59 Å) bonds per nm², for the two new faces together.", "The slab is bare and stoichiometric. A learned potential (PET-OMat) chose its cut and starting positions, from which r²SCAN relaxed it, with its middle held.", "The values leave out spin–orbit coupling.", "The remaining notes are on the crystal's structure and ground state.", "In a chromate or an alkali metal's vanadate, the gap in r²SCAN can be too wide, as four were by 15 to 23% in our tests.", "With spin–orbit coupling a gap in r²SCAN is usually too narrow, so it needn't be nearer the real one than the gap without."], "caution": "Some of these results are doubtful; see the notes after them.", "structure": {"cell": {"a": 5.693, "c": 20.885}, "sites": [["K", "6c", 0, 0, 0.1983], ["Pb", "3a", 0, 0, 0], ["Cr", "6c", 0, 0, 0.4006], ["O", "6c", 0, 0, 0.3231], ["O", "18h", 0.1584, 0.8416, 0.5739]], "relaxed_in": "r²SCAN", "starting_structure": "a calculated one from the Materials Cloud three-dimensional crystals database, as copied in the data set Massive Atomic Diversity", "slab": {"atoms": 78, "thickness_A": 14.4, "surface_cell": {"a": 7.7, "b": 11.14, "gamma": 108.3}}}, "values": {"surface_energy_J_per_m2": null, "ionisation_energy_eV": null, "electron_affinity_eV": null}, "ground_state": {"method": "r²SCAN", "program": "dft", "energy_above_hull_meV_per_atom": 0, "magnetic_order": "none"}, "notes_on_the_results": {"notes": ["More than 3.5 Å below the face, neighbouring atoms move 0.6 Å against each other as the slab relaxes, so it may no longer be a piece of this crystal. So its figures are unreliable, and none is given as a value."], "on_the_method": {"known_error": "None applies, since it gives no value."}}, "run_times": {"this_property": ["The learned potential PET-OMat, first guess at the structure, which DFT may not use (13 atoms): 8 s on 4 vCPUs (Intel Xeon).", "The learned potential PET-OMat, screening and relaxations of candidate slabs, 3 runs (at most 128 atoms): from 1.8 min (1 face) to 9.0 min (14 faces) on 16 vCPUs (AMD EPYC), summing to 14 min.", "r²SCAN relaxation in a fixed cell (26 atoms, 9 k-points, cell with vacuum, 4 steps): 22 s on 4 vCPUs (Intel Xeon).", "r²SCAN relaxation in a fixed cell, 4 runs (cell with vacuum): from 11 s (39 atoms, 9 k-points, 2 steps) to 34 s (78 atoms, 6 k-points, 8 steps) on 16 vCPUs, summing to 91 s.", "r²SCAN single point, 7 runs: from 7 s (13 atoms, 4×4×4 k-mesh) to 37 s (39 atoms, 16 k-points, cell with vacuum) on 4 vCPUs (Intel Xeon), summing to 2.5 min.", "r²SCAN single point, 3 runs (cell with vacuum): from 18 s (78 atoms, 6 k-points) to 29 s (65 atoms, 12 k-points) on 16 vCPUs, summing to 67 s.", "r²SCAN single point with band energies, 2 runs (cell with vacuum): 9 s (39 atoms, 16 k-points, bands at 12 k-points) and 80 s (65 atoms, 12 k-points, bands at 22 k-points) on 16 vCPUs.", "r²SCAN single point with band energies, 2 runs (13 atoms, bands at 1 k-point): 7 s (4×4×4 k-mesh) and 7 s (49 k-points) on 4 vCPUs (Intel Xeon).", "HSE06 single point with band energies (13 atoms, 4×4×4 k-mesh, bands at 1 k-point): 20 s on 16 vCPUs (AMD EPYC).", "HSE06 single point, 2 runs (cell with vacuum): 14 s (26 atoms, 9 k-points) and 47 s (39 atoms, 6 k-points) on 16 vCPUs.", "Together these used 5.4 vCPU-hours.", "These runs were for 3 cuts of its faces together."]}}